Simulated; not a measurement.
{"formula": "Cu2RuO5", "space_group": "C2/m", "property": "refractive index and optical absorption", "method": {"name": "r²SCAN by independent particles, moved to HSE06's gap, without excitons, local fields, phonons or spin–orbit coupling", "program": "dft"}, "notes": ["The remaining notes are on the crystal's structure and ground state.", "r²SCAN binds monovalent Cu in oxides too weakly against divalent Cu and the metal, by about 0.1 eV for each Cu atom in our test against measurement. So it makes Cu₂O unstable against CuO and Cu, though the real one is stable.", "r²SCAN can choose the wrong magnetic order, or give one to a crystal that really has none."], "caution": "Some of these results are doubtful; see the notes after them.", "structure": {"cell": {"a": 9.551, "b": 6.343, "c": 8.154, "beta": 121.36}, "sites": [["Cu", "4e", 0.25, 0.25, 0], ["Cu", "4i", 0.0502, 0, 0.1997], ["Ru", "4i", 0.391, 0, 0.6848], ["O", "4i", 0.156, 0, 0.0367], ["O", "4i", 0.2547, 0, 0.4352], ["O", "4i", 0.3033, 0, 0.8266], ["O", "8j", 0.0302, 0.2792, 0.7615]], "relaxed_in": "r²SCAN", "starting_structure": "a calculated one from the Open Quantum Materials Database"}, "values": {"refractive_index_at_589_nm": null, "onset_of_direct_absorption_at_1_per_μm_eV": null}, "ground_state": {"method": "r²SCAN", "program": "dft", "energy_above_hull_meV_per_atom": 110, "magnetic_order": "antiferromagnetic"}, "notes_on_the_results": {"notes": ["The unshifted direct gap is under 0.15 eV. The dipoles grow as one over that gap, and a shift doesn't shrink them, so the absorption near the edge can be far too high. So none of the figures in these notes is given as a value.", "Optical spectrum by independent particles, in the DFT code with r²SCAN, without excitons, local fields, phonons or spin–orbit coupling. Every transition is moved up by 1.74 eV, which makes the least direct gap 1.83 eV, as in HSE06. The band gap in HSE06 is 1.78 eV, and without phonons nothing is absorbed between the two.", "The transition across r²SCAN's least direct gap is forbidden or nearly so: its Kane energy 2|p|²/m is under 0.01 eV. No transition at that point up to 3.0 eV higher has a mean Kane energy of 1 eV. But absorption is strong just above that gap, from transitions at other k-points, so this one doesn't describe the edge, which is given no Kane energy.", "Averaged over polarisations, absorption reaches 1 per μm (10⁴ cm⁻¹) at 1.83 eV, which is 0.05 eV above the band gap of 1.78 eV, and 10 per μm at 1.92 eV. At 589 nm (2.10 eV) it is 7.2 per μm.", "Some polarisation reaches 1 per μm at 1.83 eV, and at 1.96 eV all of them do, a spread of 0.13 eV. The first polarisation lies along b and the last at 18° from c, 90° apart.", "Up to 9 eV, the mean ε₂ has peaks of 10 at 3.1 eV, 7.1 at 4.7 eV, 5.4 at 5.6 eV and 3.4 at 7.6 eV.", "With the ions held, the mean permittivity is 8.04 in the static limit, for a long-wave index of 2.83 and a birefringence of 0.486. At 589 nm the mean refractive index is 3.43 (3.04 at 29° from c, 3.61 along b and 3.63 at 60° from a), with a birefringence of 0.591. That photon's energy lies above the direct gap, so the index there is the real part of a complex one, and can change fast with the wavelength. The mean index rises by 0.1683 from 656 to 486 nm, for an Abbe number of 14.5, which doesn't count, since the crystal absorbs at or near those wavelengths.", "Sunlight (AM1.5G) offers 20.2 mA/cm² above the band gap of 1.78 eV, of which a film 500 nm thick on a mirror, with no reflection at its front, absorbs 18.8 by direct transitions. With only the radiative loss of a perfect absorber with that gap, the film's efficiency would be 25.6%.", "The shift exceeds the gap that it corrects, so the strength of the absorption near the edge is uncertain. In a magnet one shift for all transitions is crude, and those within an ion's own shell, which colour many such crystals, are missing.", "HSE06 can hold up moments and open a false gap in a compound of a 4d or 5d metal that is really a metal, as many ruthenates and molybdates are.", "The remaining notes are on the crystal's structure and ground state.", "Against the structure on which the magnetic orders were first compared, the lowest one's relaxation shifts atoms by up to 0.15 Å.", "Without a U, the gap in r²SCAN of a compound with moments on an open d shell can be several times too narrow.", "The ground state leaves out spin–orbit coupling, which is strong on Ru, and can change or remove the moments, and with them the order and any gap."], "on_the_method": {"known_error": "Our tests don't cover a spectrum that fails its checks."}}, "run_times": {"this_property": ["HSE06 single point with band energies (32 atoms, 30 k-points, bands at 4 k-points, spin-polarised): 84 s on 32 vCPUs (AMD EPYC).", "r²SCAN single point with independent-particle optics, with its SCF unconverged (32 atoms, 240 k-points, 112 empty bands, spin-polarised): 7.8 min on 16 vCPUs (AMD EPYC).", "r²SCAN single point with independent-particle optics, 2 runs (32 atoms, 240 k-points, spin-polarised): 2.8 min (1 k-point for the optics, 57 empty bands) and 37 min (112 empty bands) on 16 vCPUs (AMD EPYC).", "Together these used 13 vCPU-hours."]}}